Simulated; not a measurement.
{"formula": "Fe4CoAl5", "space_group": "P4/mmm", "property": "phonon-limited electrical resistivity", "method": {"name": "An attempt at harmonic phonons and their coupling to each spin's electrons by linear response in PBEsol, without spin–orbit coupling", "program": "dft", "known_error": "It leaves out magnons and disorder of the spins, and in our tests it gave 0.24 to 0.79 times the measured resistivities of seven magnets that are ordered at 300 K, and Fe's current a polarisation of 21%, against 77% measured in a film (arXiv:2412.20531)."}, "notes": ["It's in PBEsol since we don't run r²SCAN's linear response on magnets.", "The remaining notes are on the crystal's structure and ground state.", "r²SCAN puts the magnetic metals Cr, Fe and Co too low in energy beside many of their compounds, so one that has been made can seem unstable, most of all where that element is among its competing phases.", "r²SCAN can give a metal moments that are too large, or that the real one lacks, and can choose the wrong order."], "values": {"resistivity_300K_microohm_cm": null}, "structure": {"cell": {"a": 2.756, "c": 16.216}, "sites": [["Fe", "2g", 0, 0, 0.1924], ["Fe", "2g", 0, 0, 0.3973], ["Co", "1a", 0, 0, 0], ["Al", "1d", 0.5, 0.5, 0.5], ["Al", "2h", 0.5, 0.5, 0.0905], ["Al", "2h", 0.5, 0.5, 0.2947]], "relaxed_in": "r²SCAN", "starting_structure": "a calculated one from the Alexandria database"}, "ground_state": {"method": "r²SCAN", "program": "dft", "energy_above_hull_meV_per_atom": 15, "magnetic_order": "antiferromagnetic"}, "notes_on_the_results": {"notes": ["No value is given. PBEsol loses its moments, so the response would be of another state than the ground state's. Either state may be the real one."]}, "run_times": {"this_property": ["PBEsol single point, 2 runs (20 atoms): 9 s (32 k-points, spin-polarised) and 24 s (392 k-points) on 4 vCPUs (Intel Xeon).", "PBEsol single point (20 atoms, 392 k-points, spin-polarised): 14 s on 16 vCPUs (Intel Xeon).", "PBEsol relaxation, 2 runs (20 atoms): 9 s (243 k-points, 4 steps) and 22 s (196 k-points, spin-polarised, 10 steps) on 16 vCPUs (Intel Xeon).", "Together these used 14 vCPU-minutes."]}}